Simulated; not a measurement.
{"fragment": "O", "formula": "O", "covered_by": "CH3C*, 6 in the cell, or 6.0 a nm²", "face": "Rh(111)", "about": "Part of a network of reactions for the thermal atomic layer deposition of Rh on itself. The slab was cut from the crystal at rev-vdW-DF2's lattice (a = 3.811 Å), and is 6.6 Å thick, with its lowest 50% of atoms held. In rev-vdW-DF2's tests of this slab with Cl, CO and an adatom, a finer k-mesh than the energies' moved an energy of adsorption by up to 0.01 eV (0.6%), a wider cell (where the site was the same) by 0.04 eV (2.1%), and more held layers by 0.06 eV (3.0%), where the percentages are of those energies' mean size. The clean slab has no moment in rev-vdW-DF2, but r²SCAN+rVV10 has a magnetic state that is 3 meV an atom lower, which isn't used.", "method": "Plane-wave PAW DFT in our DFT code. rev-vdW-DF2 made the structures and vibrations, from starts that learned potentials proposed, and r²SCAN+rVV10, optB88-vdW and RPBE are single points on those structures. optB88-vdW is close kin to rev-vdW-DF2, so their agreement shows little. RPBE has no dispersion, so it binds large fragments too weakly, to the slab and to each other. A star marks what is adsorbed. Energies are electronic, with no zero-point energy unless they say so. PET-MAD ran with D3 dispersion. The slab is Rh64, with its lowest 32 atoms held, in a cell of 1.01 nm² by 22.5 Å, with a dipole correction. Its k-mesh is 2×2 shifted for structures and 3×3 shifted for energies, which are extrapolated from a Gaussian smearing of 0.2 eV. Each energy had a search for lower electronic states. rev-vdW-DF2's also tested for a magnet, and the other methods have spin only where it found one. In a bond or a structure the slab's atoms are marked (s) and the layer's (l), and z is from the slab's highest atom under the layer alone. Atoms count as bonded within 1.22 times the sum of their covalent radii plus 0.1 Å, and hollows of different stacking aren't told apart. Wavenumbers are with the slab held still, so by the reduced mass the stretch of a bond to one of its atoms is too low, by up to about half where that atom is much the lighter. The layer is held still too, so the stretch of a heavy atom's bond to one of its light atoms can be several times too low. The layer's copies are spectators, and whatever the equation names is added to them. Every structure has that same count, which stay whole on the slab but are arranged anew, and its energy is taken against the layer alone, as its own search arranged it, which needn't be the lowest way. What is added can squeeze the spectators into the rest of a small cell, which can cost more than on a wide face at this coverage. Only a metal atom that is added, bare or in a complex, may bond to spectators, and not if one of its ligands is their like. Any other bond to one counts as another species, and so as another step. Whether such a layer would form, or last at a process's temperature, isn't tested here.", "the_layer_alone_in_rev-vdW-DF2": {"copies_by_their_bonds": {"C to 3 Rh": 6}}, "known_errors": ["Against 9 binding energies of H, O and small molecules on Ru, Rh and Ir, derived from measurements, the mean absolute error was 0.33 eV (29% of the mean size) in rev-vdW-DF2, 0.49 (43%) in r²SCAN+rVV10, 0.33 (29%) in optB88-vdW and 0.29 (25%) in RPBE. In rev-vdW-DF2, all of them were too strong. RPBE's error is mostly that of NH₃ and two alkanes, which it binds too weakly or not at all. In rev-vdW-DF2, 7 differences between them of over 0.2 eV (0.61 on average) were 25% off, and 100% had the right sign. So rev-vdW-DF2 missed our pass mark (0.2 eV and 25%, with differences under 50% off and 85% right in sign). Trends between faces are barely tested. No measured case had a halogen, a precursor or a large ligand, or was on Mo or a compound.", "That check is of clean faces. Among spectators only two values were checked, water's binding among O on Ru and CO's barrier to burning among O on Rh (with 0.44 of a layer, against the measured 0.5), and the mean absolute error was 0.18 eV (20% of the mean size) in rev-vdW-DF2, 0.33 (37%) in r²SCAN+rVV10, 0.18 (21%) in optB88-vdW and 0.27 (30%) in RPBE. These are too few for a pass.", "A lower arrangement may exist. A fragment that is no step's reactant has seldom had such a start.", "Of 161 random states and tops on covered faces, a search twice as long from another seed found one lower by over 0.1 eV for 29 (18%), by 1.12 eV at most, and only a higher one for 25. It found one for 1 of the 2 that had none.", "In 14 random cases with no spin in the narrower cells, VASP's r²SCAN+rVV10 gave the saddles' heights over their two ends within 0.008 eV of this program's on average (1.0% of their mean size), and 0.04 eV at worst."], "search": "The learned potential PET-MAD relaxed 56 starts, and then 32 changes to the lowest. Another learned potential relaxed the lowest again. DFT relaxed 3 of the proposed structures.", "reaction": "H2O(g) → O* + H2(g)", "its_energy_eV": {"covered": {"rev-vdW-DF2": 0.48, "r²SCAN+rVV10": 0.43, "optB88-vdW": 0.43, "RPBE": 0.97, "range": "0.54 eV, 94% of their mean size (0.05 eV without RPBE)", "signs": "agree"}, "clean": {"rev-vdW-DF2": 0.21, "r²SCAN+rVV10": 0.17, "optB88-vdW": 0.16, "RPBE": 0.61}}, "rise_from_the_clean_face_eV": {"rev-vdW-DF2": 0.27, "r²SCAN+rVV10": 0.27, "optB88-vdW": 0.27, "RPBE": 0.36, "range": "0.09 eV, 31% of their mean size (0.00 eV without RPBE)", "signs": "agree"}, "in_rev-vdW-DF2": {"bonded": "O to 3 Rh", "bonded_on_the_clean_face": "O to 3 Rh", "bonds_to_the_slab_Å": {"O1–Rh(s)": [2.0, 2.04, 2.05]}, "bader_charge_e": -0.77, "work_function_eV": {"the_layer_alone": 3.76, "with_it": 3.81}, "wavenumbers_cm-1": "337 338 489", "to_the_nearest_spectators_Å": ["O1–C(l) 3.16", "O1–C(l) 3.16", "O1–H(l) 3.21"], "structure_Å": "O1 0.00 0.00 1.25; Rh(s) -1.40 0.74 -0.04; Rh(s) -0.06 -1.59 -0.03; Rh(s) 1.25 0.72 -0.13; C(l) -0.12 -3.16 1.21; C(l) -2.79 1.48 1.20; H(l) 2.76 -0.20 2.89"}, "run_times": ["a search for a fragment's layers with the learned potential PET-MAD (124 atoms): 2,012 s on 16 vCPUs (AMD EPYC).", "anneals by molecular dynamics, and relaxations with a learned potential, and not DFT (94 atoms): 91 s on one shared H100.", "relaxations with a learned potential, and not DFT, 2 runs (94 to 95 atoms): 1 to 2 s each on one shared H100.", "rev-vdW-DF2 relaxation of a slab in our DFT code, 7 runs (94 to 95 atoms): 40 to 107 s each on 16 vCPUs (AMD EPYC, Intel Xeon).", "rev-vdW-DF2 single point on a slab in our DFT code, with a search for lower electronic states, 3 runs (94 to 95 atoms): 53 to 563 s each on 16 vCPUs (AMD EPYC, Intel Xeon).", "a search for a fragment's poses with the learned potential PET-MAD (65 atoms): 32 s on 16 vCPUs (AMD EPYC).", "a search for a fragment's poses among spectators with the learned potential PET-MAD (95 atoms): 271 s on 16 vCPUs (Intel Xeon).", "r²SCAN+rVV10 single point on a slab in our DFT code, with a search for lower electronic states, 2 runs (94 to 95 atoms): 151 to 163 s each on 16 vCPUs (AMD EPYC).", "optB88-vdW single point on a slab in our DFT code, with a search for lower electronic states, 2 runs (94 to 95 atoms): 43 to 125 s each on 16 vCPUs (AMD EPYC, Intel Xeon).", "RPBE single point on a slab in our DFT code, with a search for lower electronic states, 2 runs (94 to 95 atoms): 32 to 45 s each on 16 vCPUs (AMD EPYC).", "rev-vdW-DF2 force constants of an adsorbate by finite differences in our DFT code (95 atoms): 87 s on 16 vCPUs (AMD EPYC)."]}